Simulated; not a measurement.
{"formula": "Zn2GeO4", "space_group": "Fd-3m", "property": "relaxed structure and formation energy", "method": {"name": "r²SCAN", "program": "dft", "known_error": "On oxides and halides in our tests, it missed measured formation enthalpies by 0.07 eV per atom and volumes by 1% on average. Its competing phases and elements may have used any of our builds. Put on one zero, their energies agreed within 0.13 meV per atom in nine of ten, but about one magnetic run in fifty ended in another state."}, "notes": ["A learned potential took the relaxation's first steps, and DFT finished it. No distortion of lower symmetry was looked for, except any that an order of spins or orbitals brings, so the crystal may be unstable against one.", "The hull is built from a list of measured and predicted phases of these elements, in the same method. Most of those were relaxed by a learned potential and then loosely by DFT, which in a few left the potential's cell as it was.", "The formation energy is relative to hcp Zn, diamond Ge and O₂ molecules.", "The gap of an oxide of Zn, Cd, In or tetravalent Sn in r²SCAN is often half the real one."], "caution": "Some of these results are doubtful; see the notes after them.", "structure": {"origin_choice": 2, "cell": {"a": 8.329}, "sites": [["Zn", "16c", 0, 0, 0], ["Ge", "8b", 0.375, 0.375, 0.375], ["O", "32e", 0.2514, 0.2514, 0.2514]], "relaxed_in": "r²SCAN", "before_relaxation": {"source": "a calculated one from the Open Quantum Materials Database", "space_group": "Fd-3m", "origin_choice": 2, "cell": {"a": 8.379}, "sites": [["Zn", "16c", 0, 0, 0], ["Ge", "8b", 0.375, 0.375, 0.375], ["O", "32e", 0.2513, 0.2513, 0.2513]]}}, "values": {"formation_energy_eV_per_atom": -1.709, "energy_above_hull_meV_per_atom": 44, "cohesive_energy_eV_per_atom": 4.31, "band_gap_eV": 2.21, "gap_is_direct": true, "least_direct_gap_eV": 2.21, "density_g_per_cm3": 6.15, "volume_Å3_per_atom": 10.32, "magnetic_order": "none", "dimensions_of_bonding": 3, "is_polar": false, "nearest_neighbours_Å": {"Ge–O": 1.78, "Zn–O": 2.09}, "neighbours": {"Zn": "6 O at 2.09 Å [ZnO₆ octahedron]", "Ge": "4 O at 1.78 Å [GeO₄ tetrahedron]", "O": "1 Ge at 1.78 Å and 3 Zn at 2.09 Å"}, "shortest_distances_of_other_pairs_Å": {"Zn–Zn": 2.94, "Zn–Ge": 3.45, "Ge–Ge": 3.61}, "lowest_mixture_of_other_formulas": [{"formula": "Zn2Ge3O8", "space_group": "P4_332", "share_of_atoms": 0.619, "formation_energy_eV_per_atom": -1.778, "structure_is_from": "the Materials Project"}, {"formula": "ZnO", "space_group": "P6_3mc", "share_of_atoms": 0.381, "formation_energy_eV_per_atom": -1.636, "structure_is_from": "the Materials Project"}], "energy_above_that_mixture_meV_per_atom": 15}, "measured": ["Measured on Zn2GeO4 (R-3): band gap 4.68 eV.", "Measured on Zn2GeO4 (R-3): band gap 4.9 eV (300 K).", "Measured on Zn2GeO4 (R-3): band gap 4.4 eV (powder, diffuse reflectance).", "Measured on Zn2GeO4 (hexagonal, R-3): density 4.82 g/cm³.", "Measured on Zn2GeO4 (R-3): volume 13.41 Å³/atom (diffraction)."], "notes_on_the_results": {"notes": ["Through its 6 O, Zn shares edges with 6 Zn, and corners with 6 Ge. Through its 4 O, Ge shares corners with 12 Zn.", "The crystal lies 44 meV per atom above another structure of this formula, one from Alexandria in space group P4_122. That structure has a formation energy of −1.753 eV per atom and 10.4 Å³ per atom, and is listed with 28 atoms in its primitive cell. On its own mesh of k-points, that structure's gap is 2.4 eV in r²SCAN.", "Another structure of this formula, a measured one (COD 9014631) in space group R-3, lies 36 meV per atom below the crystal.", "The relaxed crystal is itself among the listed phases, one built by analogy with a form of Mg₂GeO₄.", "No moments survive from a start with parallel spins.", "The band gap is direct, at Γ."]}, "run_times": {"relaxation_and_ground_state": ["The learned potential PET-MAD, first guess at the structure, which DFT may not use (14 atoms): 13 s on 4 vCPUs (AMD EPYC).", "r²SCAN single point, 2 runs (14 atoms): 10 s (4×4×4 k-mesh, spin-polarised) and 10 s (7×7×7 k-mesh) on 4 vCPUs (AMD EPYC).", "r²SCAN relaxation (14 atoms, 4×4×4 k-mesh, 5 steps): 8 s on 4 vCPUs (AMD EPYC).", "r²SCAN single point with band energies, 2 runs (14 atoms, 4×4×4 k-mesh): 6 s (bands at 2 k-points) and 10 s (bands at 32 k-points) on 4 vCPUs (AMD EPYC).", "Together these used 3.8 vCPU-minutes."]}}